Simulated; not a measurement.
{"material": "amorphous SiO₂/largely crystalline HfO₂ with an oxide layer of 75% Ce and 25% Nb", "family": "dipole layers between amorphous silica and largely crystalline hafnia", "design": {"dopant": "Nb", "codopant": "Ce", "share": 75}, "added_cations_1e14_per_cm2": {"Ce": 5.44, "Nb": 1.81}, "method": "Learned potentials made this structure. NEP89 quenched the two films, and PET-MAD relaxed them, and then, with every mass set to 25 u, melted the middle of the stack at 5000 K, held it at 3200 K for 4.5 ps, cooled it to 1400 K in 9 ps and then to 100 K, and relaxed it. r²SCAN at 500 eV (PAW, Γ point, dipole correction) then relaxed it for up to 12 steps, towards 0.12 eV/Å. Atoms tagged 0 stayed where the potentials put them, and those tagged 2 moved as one body. The undoped stacks' and crystalline oxides' values were calculated beforehand in the DFT code, with the same PAW files. A threshold shift is the vacuum step of a blank, which is the same stack with a layer of HfO₂, less this stack's.", "check_against_measurements": "This method missed its check: for six elements, differences between mean shifts were 0.32 V off, where 0.25 was allowed and predicting no change gives 0.44. That supports a large change's direction, and not its size. The other quantities are unchecked. No measured shift was compared for Ce. No measured shift was compared for Nb.", "limits": "There is no silicon channel, gate metal or fixed charge, and the layer was put at the interface by hand. The potentials have no explicit long-range electrostatics. PET-MAD's energies favour large dipoles more than r²SCAN's do, so it probably exaggerates differences between layers. The slab's free faces can set its gap. The melt's height is fixed by an assumed volume for each oxide, which the added thickness mostly repeats.", "note": "This is one small glass. Its step scatters from glass to glass by 0.6 to 1.2 V, depending on the layer, so only the mean of many is a prediction. A state's shares are as the DFT code divides it among the atoms, and another division would give other shares.", "zero_of_the_shifts": "The blank only adds HfO₂ to HfO₂, which should shift nothing, yet its vacuum step lies 0.26 ± 0.05 V from that of the stack with no layer, for an unknown cause. So the zero of these shifts is unsure by about that much, and those from the blank were mostly more negative than the measured ones.", "threshold_shift_of_all_cells_V": {"mean": -0.548, "standard_error": 0.058, "cells": 121, "mean_from_the_stack_with_no_layer": -0.285}, "r2SCAN": {"vacuum_step_hafnia_less_silica_eV": -1.814, "slab_gap_eV": 0.912, "highest_filled_state_shares": {"O": 0.94, "Si": 0.04, "Hf": 0.0, "Ce": 0.02, "Nb": 0.0}, "lowest_empty_state_shares": {"O": 0.03, "Si": 0.0, "Hf": 0.0, "Ce": 0.96, "Nb": 0.0}, "threshold_shift_V": 0.643, "largest_force_left_eV_per_angstrom": 0.086, "dopants": {"Ce": {"effective_coordination_number": 4.76, "oxygen_bond_angstrom": 2.198, "share_of_its_oxygens_on_Si": 0.38, "share_of_its_oxygens_on_Hf": 0.38}, "Nb": {"effective_coordination_number": 4.15, "oxygen_bond_angstrom": 1.872, "share_of_its_oxygens_on_Si": 0.0, "share_of_its_oxygens_on_Hf": 0.67}}, "Si_O_Si_bridges": 43, "oxygens_on_one_Si": 10, "O_O_bonds": 0}, "structure_from_the_learned_potentials": {"cell_angstrom": [10.5, 10.5, 30.0], "elements": "O O O O O Si Si O O O O O O O Si O O Si O O O Si Si Si Si O O Si O O O Si O Si O O O O O O O Si O O O Si O Si O O Si Si O O Si O Si O O Si Si O O O Si O Si O O Si O Si Hf Hf Hf Hf Hf O O O O Hf O O Hf O Hf Hf Hf O O O O Hf O Hf O O O O O O O O O O O O O O O Hf Hf O Hf O Hf O O O Hf O Hf O O O O Hf O Hf O Hf Hf Hf O O O O O O O O O Hf O O O Ce O O O O Ce Ce O O Ce Ce O O O O Nb O O O O Ce Nb", "tags": "1110111100111110000111101000101100000110110110000100000100101100011000012121212121222121221112221112222122112112122122121111221111112122122122111111111111111111111111111", "positions_angstrom": [[2.247, 6.133, 12.5], [5.222, 7.952, 11.256], [2.064, 4.537, 10.266], [6.349, 4.383, 5.951], [6.845, 8.968, 9.513], [3.011, 5.145, 11.447], [1.229, 7.314, 11.954], [4.255, 5.712, 10.609], [3.03, 7.819, 6.303], [0.044, 4.913, 8.682], [10.486, 0.452, 10.023], [8.368, 2.715, 17.144], [8.251, 0.605, 11.129], [3.617, 3.987, 12.395], [9.555, 2.432, 13.683], [4.617, 9.996, 6.472], [5.6, 1.878, 5.957], [1.66, 4.864, 8.738], [2.139, 3.711, 7.706], [6.309, 6.506, 20.3], [7.152, 9.195, 12.346], [4.5, 2.708, 11.983], [2.41, 8.668, 9.59], [7.954, 4.515, 6.215], [5.662, 6.429, 10.9], [3.749, 8.804, 8.652], [10.024, 2.492, 7.637], [2.183, 3.877, 6.085], [3.481, 1.404, 9.425], [4.959, 3.397, 8.031], [1.886, 7.392, 10.448], [6.573, 2.385, 14.316], [3.728, 3.622, 5.655], [8.817, 10.15, 6.351], [9.662, 0.844, 5.62], [1.021, 2.878, 5.489], [1.15, 9.013, 8.65], [3.513, 3.672, 16.733], [6.492, 6.418, 9.5], [2.187, 6.271, 8.143], [9.413, 4.033, 13.735], [3.658, 0.482, 10.772], [5.723, 0.973, 8.43], [9.561, 8.505, 10.179], [5.204, 0.007, 10.959], [6.803, 7.678, 8.502], [1.872, 5.429, 5.676], [10.202, 9.527, 9.134], [5.679, 7.827, 7.333], [1.224, 5.086, 15.165], [5.149, 3.364, 6.403], [10.038, 2.383, 6.009], [9.385, 9.998, 7.853], [8.171, 4.303, 7.831], [5.798, 0.552, 6.848], [2.638, 9.779, 10.731], [9.48, 3.697, 8.579], [8.848, 3.365, 5.469], [3.443, 1.478, 12.022], [4.233, 8.568, 7.138], [6.194, 9.239, 11.011], [9.21, 2.956, 9.992], [7.244, 10.468, 6.468], [8.555, 5.945, 5.699], [9.135, 7.288, 6.418], [10.229, 6.74, 12.335], [4.874, 2.189, 9.1], [8.223, 7.359, 7.777], [0.26, 7.228, 6.596], [1.817, 6.752, 6.631], [8.934, 8.699, 5.617], [9.476, 1.549, 10.759], [0.978, 1.355, 24.095], [5.216, 4.72, 20.426], [3.572, 3.106, 23.01], [10.377, 8.249, 20.456], [8.821, 6.605, 22.986], [8.082, 6.24, 15.451], [2.456, 4.854, 22.714], [9.066, 6.637, 20.809], [7.701, 4.856, 22.702], [2.452, 3.255, 18.793], [4.943, 3.11, 24.483], [7.385, 10.1, 24.52], [6.237, 1.354, 24.106], [8.97, 9.913, 20.837], [3.573, 6.607, 23.007], [8.054, 3.024, 19.155], [8.819, 10.105, 22.986], [2.13, 3.103, 24.531], [1.33, 5.075, 18.782], [3.874, 6.662, 20.885], [1.975, 1.344, 19.377], [6.238, 4.855, 24.103], [10.188, 3.105, 24.462], [0.982, 4.853, 24.097], [9.054, 9.121, 14.216], [6.019, 1.261, 15.39], [3.902, 3.07, 20.892], [4.983, 1.362, 22.524], [4.983, 8.356, 22.523], [7.386, 6.606, 24.517], [2.128, 6.606, 24.523], [3.812, 10.198, 20.749], [7.702, 8.355, 22.699], [10.23, 1.359, 22.505], [6.477, 3.071, 20.619], [6.761, 1.337, 18.757], [10.23, 8.359, 22.507], [6.042, 8.143, 14.994], [8.852, 10.122, 16.909], [6.239, 8.353, 24.101], [10.057, 1.672, 16.876], [7.386, 3.106, 24.519], [0.982, 8.356, 24.094], [6.494, 4.422, 18.488], [3.571, 10.108, 23.006], [4.942, 10.108, 24.478], [6.415, 3.779, 15.135], [2.127, 10.106, 24.527], [2.407, 9.938, 19.176], [4.281, 1.927, 18.574], [5.225, 1.434, 20.377], [6.33, 10.138, 20.572], [10.189, 6.606, 24.461], [4.942, 6.607, 24.483], [1.158, 6.674, 20.708], [5.231, 8.378, 20.341], [1.038, 9.965, 20.631], [2.633, 6.588, 19.187], [2.87, 6.627, 17.107], [0.016, 4.95, 20.372], [8.819, 3.106, 22.987], [0.27, 1.479, 20.515], [2.454, 1.358, 22.712], [10.23, 4.854, 22.509], [3.842, 4.894, 19.021], [2.457, 8.359, 22.713], [4.98, 4.86, 22.524], [1.19, 3.29, 20.542], [10.186, 10.111, 24.46], [7.701, 1.355, 22.708], [6.642, 8.482, 18.699], [7.845, 10.106, 19.163], [3.799, 8.41, 18.932], [5.254, 2.85, 10.534], [1.046, 8.797, 12.559], [7.694, 6.483, 18.677], [9.081, 4.834, 18.906], [6.429, 5.814, 12.19], [9.208, 8.343, 18.709], [1.086, 10.39, 17.279], [9.474, 9.413, 12.12], [7.212, 9.704, 14.8], [9.212, 3.086, 20.859], [4.205, 5.763, 14.724], [9.951, 6.0, 14.397], [5.604, 2.784, 17.083], [8.02, 1.801, 13.883], [0.954, 2.806, 17.53], [1.19, 8.26, 18.706], [9.437, 1.249, 19.012], [10.4, 8.938, 17.189], [0.166, 7.685, 15.961], [10.142, 1.876, 12.25], [5.673, 2.465, 13.018], [10.347, 1.784, 14.922], [6.284, 6.027, 14.313], [2.892, 5.275, 15.913]]}, "structure_after_r2SCAN": {"cell_angstrom": [10.5, 10.5, 30.0], "elements": "O O O O O Si Si O O O O O O O Si O O Si O O O Si Si Si Si O O Si O O O Si O Si O O O O O O O Si O O O Si O Si O O Si Si O O Si O Si O O Si Si O O O Si O Si O O Si O Si Hf Hf Hf Hf Hf O O O O Hf O O Hf O Hf Hf Hf O O O O Hf O Hf O O O O O O O O O O O O O O O Hf Hf O Hf O Hf O O O Hf O Hf O O O O Hf O Hf O Hf Hf Hf O O O O O O O O O Hf O O O Ce O O O O Ce Ce O O Ce Ce O O O O Nb O O O O Ce Nb", "tags": "1110111100111110000111101000101100000110110110000100000100101100011000012121212121222121221112221112222122112112122122121111221111112122122122111111111111111111111111111", "positions_angstrom": [[2.27, 6.086, 12.499], [5.297, 7.886, 11.273], [2.047, 4.519, 10.268], [6.349, 4.383, 5.951], [6.874, 8.954, 9.511], [3.028, 5.113, 11.418], [1.24, 7.249, 11.908], [4.234, 5.711, 10.554], [3.03, 7.819, 6.303], [0.044, 4.913, 8.682], [10.484, 0.452, 9.996], [8.469, 2.142, 17.232], [8.172, 0.605, 11.008], [3.668, 3.961, 12.344], [9.558, 2.144, 13.713], [4.617, 9.996, 6.472], [5.6, 1.878, 5.957], [1.66, 4.864, 8.738], [2.139, 3.711, 7.706], [6.501, 5.937, 20.483], [7.197, 9.164, 12.339], [4.606, 2.703, 12.007], [2.417, 8.702, 9.59], [7.954, 4.515, 6.215], [5.67, 6.368, 10.843], [3.749, 8.804, 8.652], [10.024, 2.492, 7.637], [2.183, 3.877, 6.085], [3.513, 1.448, 9.504], [4.959, 3.397, 8.031], [1.944, 7.406, 10.446], [6.623, 2.1, 14.366], [3.728, 3.622, 5.655], [8.817, 10.15, 6.351], [9.662, 0.844, 5.62], [1.021, 2.878, 5.489], [1.15, 9.013, 8.65], [3.65, 3.114, 16.775], [6.484, 6.391, 9.447], [2.187, 6.271, 8.143], [9.414, 3.738, 13.727], [3.702, 0.476, 10.813], [5.723, 0.973, 8.43], [9.599, 8.529, 10.229], [5.222, -0.063, 10.961], [6.803, 7.678, 8.502], [1.872, 5.429, 5.676], [10.202, 9.527, 9.134], [5.679, 7.827, 7.333], [1.393, 4.601, 15.078], [5.149, 3.364, 6.403], [10.038, 2.383, 6.009], [9.385, 9.998, 7.853], [8.171, 4.303, 7.831], [5.798, 0.552, 6.848], [2.625, 9.816, 10.744], [9.48, 3.697, 8.579], [8.848, 3.365, 5.469], [3.593, 1.438, 12.112], [4.233, 8.568, 7.138], [6.234, 9.194, 11.002], [9.251, 2.967, 10.017], [7.244, 10.468, 6.468], [8.555, 5.945, 5.699], [9.135, 7.288, 6.418], [10.29, 6.54, 12.2], [4.911, 2.199, 9.114], [8.223, 7.359, 7.777], [0.26, 7.228, 6.596], [1.817, 6.752, 6.631], [8.934, 8.699, 5.617], [9.435, 1.512, 10.71], [1.194, 0.778, 24.182], [5.374, 4.134, 20.512], [3.789, 2.528, 23.097], [10.601, 7.7, 20.535], [9.037, 6.028, 23.074], [8.262, 6.034, 14.976], [2.673, 4.276, 22.801], [9.258, 6.073, 20.879], [7.918, 4.279, 22.789], [2.588, 2.672, 18.794], [5.16, 2.532, 24.57], [7.602, 9.522, 24.607], [6.454, 0.776, 24.193], [9.205, 9.374, 20.913], [3.79, 6.03, 23.094], [8.234, 2.44, 19.268], [9.035, 9.528, 23.073], [2.346, 2.525, 24.618], [1.495, 4.5, 18.848], [4.065, 6.074, 20.952], [2.142, 0.77, 19.401], [6.454, 4.278, 24.19], [10.404, 2.527, 24.549], [1.199, 4.275, 24.184], [9.042, 9.078, 14.221], [5.994, 0.911, 15.299], [4.116, 2.488, 20.989], [5.199, 0.784, 22.612], [5.2, 7.778, 22.61], [7.603, 6.028, 24.605], [2.345, 6.028, 24.61], [4.018, 9.629, 20.813], [7.919, 7.777, 22.786], [10.446, 0.781, 22.592], [6.676, 2.491, 20.716], [6.927, 0.76, 18.848], [10.447, 7.782, 22.594], [6.016, 7.633, 14.797], [9.011, 9.603, 17.059], [6.456, 7.775, 24.189], [10.162, 1.125, 16.889], [7.602, 2.529, 24.607], [1.198, 7.779, 24.181], [6.666, 3.883, 18.633], [3.788, 9.531, 23.093], [5.158, 9.531, 24.565], [6.626, 3.39, 15.363], [2.344, 9.528, 24.614], [2.606, 9.374, 19.238], [4.475, 1.387, 18.645], [5.422, 0.857, 20.465], [6.542, 9.568, 20.68], [10.405, 6.029, 24.548], [5.158, 6.029, 24.57], [1.351, 6.105, 20.768], [5.41, 7.82, 20.438], [1.271, 9.393, 20.717], [2.819, 6.006, 19.242], [2.99, 6.046, 17.158], [0.23, 4.357, 20.461], [9.036, 2.528, 23.074], [0.46, 0.895, 20.592], [2.671, 0.78, 22.799], [10.447, 4.276, 22.596], [4.012, 4.305, 19.083], [2.674, 7.781, 22.8], [5.197, 4.282, 22.611], [1.395, 2.704, 20.6], [10.402, 9.534, 24.547], [7.918, 0.777, 22.795], [6.828, 7.893, 18.837], [8.044, 9.548, 19.258], [3.99, 7.829, 19.011], [5.362, 2.814, 10.56], [1.032, 8.667, 12.63], [7.914, 5.928, 18.941], [9.271, 4.237, 19.015], [6.445, 5.63, 12.055], [9.395, 7.781, 18.807], [1.233, 9.862, 17.29], [9.537, 9.492, 12.145], [7.113, 9.27, 14.665], [9.42, 2.502, 20.953], [4.35, 5.212, 14.791], [10.22, 5.684, 14.197], [5.773, 2.295, 17.187], [8.027, 1.493, 13.851], [1.069, 2.248, 17.552], [1.373, 7.723, 18.754], [9.617, 0.714, 19.09], [10.556, 8.419, 17.257], [0.229, 7.236, 15.937], [10.122, 1.631, 12.251], [5.76, 2.624, 13.122], [10.353, 1.453, 14.929], [6.405, 5.528, 14.178], [3.018, 4.715, 15.934]]}, "run_times": ["melt and quench of 2 cells with the learned potential PET-MAD, 64 runs (169 atoms): 2,095 to 5,695 s each on 4 vCPUs (AMD EPYC, Intel Xeon).", "r²SCAN relaxation, 127 runs (169 atoms): 546 to 6,864 s each on 16 vCPUs (AMD EPYC, Intel Xeon).", "HSE06 single point, 4 runs (169 atoms): 672 to 1,962 s each on 16 vCPUs (AMD EPYC, Intel Xeon).", "r²SCAN relaxation, with no result as it passed its time limit: 21,604 s on 16 vCPUs (Intel Xeon)."]}